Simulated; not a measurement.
{"formula": "Sc4MgIr2Ga", "space_group": "R-3m", "property": "electric field gradients and quadrupole couplings", "method": {"name": "r²SCAN", "program": "dft", "known_error": "These runs use's own PAW data, which differ from the ground state's."}, "notes": ["The gradients are for atoms at rest. Vzz is the tensor's principal value of largest size. A coupling is the size of eQVzz/h, for the isotope's tabulated quadrupole moment Q (Stone, IAEA, INDC(NDS)-0833, 2021). A site's number counts its element's sites in the structure's order.", "Spin–orbit coupling is left out, which can move the gradients at and beside Ir. In our tests it moved some heavy elements' by next to nothing, and Bi's in Bi₂Se₃ by over half."], "caution": "Some of these results are doubtful; see the notes after them.", "structure": {"cell": {"a": 4.661, "c": 22.98}, "sites": [["Sc", "6c", 0, 0, 0.1269], ["Sc", "6c", 0, 0, 0.3772], ["Mg", "3a", 0, 0, 0], ["Ir", "6c", 0, 0, 0.2526], ["Ga", "3b", 0, 0, 0.5]], "relaxed_in": "r²SCAN", "starting_structure": "a calculated one from the Alexandria database"}, "values": {"sites": {"Sc1": {"Vzz_1e21_V_per_m2": 0.13, "asymmetry": 0.0, "isotope": "45Sc", "quadrupole_coupling_size_MHz": 0.673, "highest_NQR_line_MHz": 0.144}, "Sc2": {"Vzz_1e21_V_per_m2": -0.34, "asymmetry": 0.0, "isotope": "45Sc", "quadrupole_coupling_size_MHz": 1.81, "highest_NQR_line_MHz": 0.388}, "Mg": {"Vzz_1e21_V_per_m2": -0.31, "asymmetry": 0.0, "isotope": "25Mg", "quadrupole_coupling_size_MHz": 1.49, "highest_NQR_line_MHz": 0.447}, "Ir": {"Vzz_1e21_V_per_m2": -1.15, "asymmetry": 0.0, "Vzz_axis": "along c (towards a neighbouring Sc)", "isotope": "191Ir", "quadrupole_coupling_size_MHz": 22.7, "highest_NQR_line_MHz": 11.4}, "Ga": {"Vzz_1e21_V_per_m2": 0.84, "asymmetry": 0.0, "isotope": "69Ga", "quadrupole_coupling_size_MHz": 3.47, "highest_NQR_line_MHz": 1.74}}}, "ground_state": {"method": "r²SCAN", "program": "dft", "energy_above_hull_meV_per_atom": 49, "magnetic_order": "none"}, "notes_on_the_results": {"notes": ["By Löwdin's projections in the DFT code, Ir's d orbitals hold 8.13 electrons, and dxy + dx²−y² − (dxz + dyz)/2 − dz² is −0.01, with z along the axis of Vzz. These counts move charge from anions to cations, so they compare only between sites with like neighbours, and to about 0.03 electron. A positive imbalance makes Vzz more positive, but uneven p orbitals, which aren't counted, often outweigh it.", "The gradient at Ir is less sure than the known error says.", "At Sc1, Sc2, Mg and Ga, a coarser mesh of k-points may change the gradient by up to a quarter, or by 0.04 × 10²¹ V/m² where it is small."]}, "run_times": {"this_property": ["r²SCAN single point with electric field gradients (8 atoms, 2,916 k-points): 1.9 min on 4 vCPUs (Intel Xeon).", "r²SCAN single point with electric field gradients on a coarser k-mesh as a check (8 atoms, 1,372 k-points): 33 s on 4 vCPUs (Intel Xeon).", "r²SCAN single point (8 atoms, 784 k-points): 16 s on 4 vCPUs (AMD EPYC).", "Together these used 11 vCPU-minutes."]}}